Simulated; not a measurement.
{"title": "The residual resistivity of RuAl (CsCl type) with H between the sites, 11.8 for each 100 of all its sites", "composition, at.%": {"Ru": 44.7, "Al": 44.7, "H": 10.5}, "the perfect crystal": "RuAl (CsCl type), Pm-3m (221)", "series": ["The residual resistivity of RuAl (CsCl type) with H between the sites", "The residual resistivity of RuAl (CsCl type) with defects, about 12 for each 100 of all the crystal's sites", "The residual resistivity of conductors with H between the sites, about 12 for each 100 of all the crystal's sites"], "method": "The Kubo–Greenwood formula, summed by our own script on the levels and velocities of plane-wave PAW DFT in VASP 6.6.1, in r²SCAN, PBEsol and LDA, all on structures that PBEsol relaxed at 400 eV on 2×2×2 k-points. Each method has one self-consistent run on each cell, on 8 other inequivalent k-points, at 400 eV, with a Gaussian smearing of 0.1 eV and the PBE PAW datasets H, Al and Ru. The runs have no spin, and no moments were tried. A periodic cell conducts perfectly by itself, so each one's conductivity, as a mean over directions, was summed with an added scattering rate η of 0.1 to 0.5 eV (a Lorentzian's half width), and fitted to 1/(ρ + aη) + cη. The result is the cells' mean ρ, and the extrapolation is our own. The atoms are at rest, so it leaves out phonons, as well as grain boundaries, surfaces, spin–orbit coupling and localisation beyond the cell.", "structures found by": "Three supercells of different shapes each had 106 Ru and 106 Al sites. In each, 25 H atoms were put at random, but at least 2.1 Å apart, on images of one place. That place is the lowest that the learned potential PET-MAD found for a lone one, by relaxing it from 4 holes and points between neighbours. Each cell was shaken and relaxed on PET-MAD, and PBEsol then relaxed its atoms and its cell. The disorder is frozen in, and wasn't annealed. We didn't calculate whether the crystal would hold so much, or would hold it in this form, so a real film may instead have other defects, clusters or a second phase.", "our tests": "We compared about 680 of our results with about 3 defects for each 100 sites, in PBEsol, with the dilute limit by another method and program, which they needn't match exactly. In hosts with ample carriers, about 530 defects with no spin gave a median of 0.99 times that limit, with four fifths between 0.78 and 1.22 times, and all between 0.3 and 2.5. Another 70 weak scatterers, whose limit is under 5 µΩ·cm, gave 0.8 to 2.3 times, and 34 that were run with spin 0.2 to 1.9. In semimetals and other hosts with few carriers, 46 gave 0.1 to 3.3 times. That leaves out the cases that we call unresolved and ten whose guests lay in another place, and no larger amount was compared. The functionals share these errors, so their spread is no bound on them.", "lab check": "This method narrowly passed its lab check on crystals. r²SCAN (or PBEsol, for three with moments) was off by a factor of 1.32 on average, where our limit for passing is 1.35, against the measured residual resistivities of 21 crystals with 2 to 26% of vacancies or solutes. It gave 0.6 to 1.3 times the measured value, but 3.5 times for one nitride whose perfect crystal is unstable. It put in the right order all ten pairs that differ only in amount, and whose measured values differ by over 20%. None had interstitials or exchanged atoms, and none was of NiAl, TiN, Ru, Mo, Rh or Ir.", "results": {"r²SCAN": {"the residual resistivity, in µΩ·cm": 8.6, "the same from each cell alone, µΩ·cm": [8.5, 8.7, 8.7], "the same from η of 0.2 to 0.6 eV, µΩ·cm": 9.4, "the same for the perfect crystal, which should give zero, µΩ·cm": 0.2, "states at the Fermi level, per eV and atom": 0.64, "the perfect crystal's states there": 0.78}, "PBEsol": {"the residual resistivity, in µΩ·cm": 8.5, "the same from each cell alone, µΩ·cm": [8.2, 9.1, 8.1], "the same from η of 0.2 to 0.6 eV, µΩ·cm": 9.3, "the same for the perfect crystal, which should give zero, µΩ·cm": 0.2, "states at the Fermi level, per eV and atom": 0.66, "the perfect crystal's states there": 0.81}, "LDA": {"the residual resistivity, in µΩ·cm": 8.4, "the same from each cell alone, µΩ·cm": [8.1, 9.0, 8.0], "the same from η of 0.2 to 0.6 eV, µΩ·cm": 9.2, "the same for the perfect crystal, which should give zero, µΩ·cm": 0.2, "states at the Fermi level, per eV and atom": 0.66, "the perfect crystal's states there": 0.81}}, "the methods' range, as % of their mean": 2, "the resistivity over the number of defects for each 100 of all the sites, µΩ·cm": {"r²SCAN": 0.73, "PBEsol": 0.72, "LDA": 0.71}, "the relaxed cells, in PBEsol": {"density, g/cm³": 7.85, "the perfect crystal's density, g/cm³": 8.06, "swelling over the perfect crystal with as many sites, % by volume (unsure by 0.5 points or more)": 2.9, "a guest's mean number of host atoms within 1.25 times its distance from the second nearest": {"Al": 2.0, "Ru": 2.0}, "the largest principal strain of any cell against the perfect crystal, at equal volumes, % (unsure by up to 2 points)": 0.2, "rms move of the atoms from their sites, Å": 0.07, "shortest and typical distance from an atom of the first element to the nearest of the second, Å": {"H–H": [1.83, 3.15], "H–Al": [1.81, 1.85], "H–Ru": [1.66, 1.68], "Al–Al": [2.79, 2.92], "Al–Ru": [2.45, 2.56], "Ru–Ru": [2.86, 2.95]}}, "the first cell": {"vectors, Å": [[-0.001, -12.016, 6.016], [2.998, -6.006, -12.029], [15.022, 3.007, 3.013]], "atoms, Å": [["H", 12.72, -6.01, -4.53], ["H", 3.61, -9.02, 1.5], ["H", 8.36, -10.51, -3.0], ["H", 8.23, -7.48, 2.99], ["H", 0.62, -5.98, 1.48], ["H", 7.52, -3.06, -3.57], ["H", 10.54, -8.99, 3.63], ["H", 5.42, -12.01, -4.5], ["H", 10.52, -15.52, -2.94], ["H", 12.0, -4.51, -5.5], ["H", 7.52, -3.71, 3.0], ["H", 15.58, -7.5, -2.98], ["H", 14.44, -4.49, -0.03], ["H", 5.96, -4.51, -9.71], ["H", 6.01, -14.38, -1.46], ["H", 12.05, -7.49, -8.32], ["H", 9.95, -4.52, 3.01], ["H", 3.67, -10.5, 0.03], ["H", 15.01, -1.48, -3.61], ["H", 6.54, -11.99, 1.5], ["H", 2.95, -10.52, 5.5], ["H", 7.47, -8.38, -6.02], ["H", 11.38, -12.02, -4.47], ["H", 7.5, -0.06, 0.51], ["H", 3.61, -4.5, 0.02], ["Al", 4.48, -10.5, -7.54], ["Al", 4.36, -16.53, -4.58], ["Al", 4.41, -13.58, -4.52], ["Al", 4.37, -13.49, -1.51], ["Al", 4.43, -10.43, -4.5], ["Al", 4.52, -10.49, -1.62], ["Al", 4.6, -10.61, 1.65], ["Al", 4.56, -10.49, 4.47], ["Al", 4.47, -7.5, -7.53], ["Al", 4.48, -7.49, -4.5], ["Al", 4.5, -7.5, -1.53], ["Al", 4.55, -7.4, 1.54], ["Al", 4.53, -7.5, 4.49], ["Al", 4.48, -4.51, -7.5], ["Al", 4.48, -4.52, -4.52], ["Al", 4.51, -4.5, -1.6], ["Al", 4.55, -4.52, 1.61], ["Al", 7.5, -10.53, -7.53], ["Al", 4.46, -13.52, 1.52], ["Al", 4.47, -1.52, -1.52], ["Al", 4.52, -1.52, 1.52], ["Al", 7.6, -16.53, -4.55], ["Al", 7.52, -13.5, -4.53], ["Al", 7.63, -13.46, -1.45], ["Al", 7.43, -10.51, -4.6], ["Al", 7.47, -10.47, -1.39], ["Al", 7.55, -10.42, 1.49], ["Al", 7.53, -10.49, 4.51], ["Al", 7.5, -7.43, -7.6], ["Al", 7.48, -7.45, -4.42], ["Al", 7.47, -7.51, -1.49], ["Al", 7.44, -7.49, 1.34], ["Al", 7.47, -7.51, 4.66], ["Al", 10.47, -13.62, -4.52], ["Al", 7.51, -4.53, -7.5], ["Al", 7.5, -4.62, -4.56], ["Al", 7.51, -4.5, -1.51], ["Al", 7.5, -4.57, 1.35], ["Al", 10.51, -10.56, -7.38], ["Al", 7.6, -13.51, 1.45], ["Al", 7.54, -1.53, -1.49], ["Al", 7.5, -1.59, 1.53], ["Al", 10.39, -7.51, -7.48], ["Al", 7.53, -10.48, 7.47], ["Al", 10.5, -13.5, -1.49], ["Al", 10.49, -10.4, -4.49], ["Al", 10.52, -10.48, -1.5], ["Al", 10.53, -10.5, 1.49], ["Al", 10.54, -10.59, 4.55], ["Al", 10.5, -7.51, -4.5], ["Al", 10.53, -7.52, -1.5], ["Al", 10.54, -7.48, 1.47], ["Al", 10.56, -7.42, 4.58], ["Al", 13.55, -13.51, -4.51], ["Al", 10.48, -4.56, -7.45], ["Al", 10.43, -4.51, -4.46], ["Al", 10.53, -4.5, -1.5], ["Al", 10.58, -4.51, 1.32], ["Al", 10.6, -4.48, 4.7], ["Al", 10.5, -1.47, -4.52], ["Al", 10.55, -1.49, -1.51], ["Al", 10.55, -1.51, 1.49], ["Al", 13.68, -7.52, -7.45], ["Al", 10.55, 1.51, 1.49], ["Al", 13.57, -13.5, -1.49], ["Al", 13.52, -10.51, -4.5], ["Al", 13.52, -10.5, -1.47], ["Al", 13.52, -10.52, 1.47], ["Al", 13.5, -10.51, 4.52], ["Al", 13.58, -7.64, -4.5], ["Al", 13.51, -7.53, -1.51], ["Al", 13.52, -7.48, 1.51], ["Al", 13.52, -7.49, 4.5], ["Al", 13.51, -7.53, 7.53], ["Al", 13.56, -4.5, -7.51], ["Al", 13.63, -4.36, -4.49], ["Al", 13.44, -4.48, -1.59], ["Al", 13.46, -4.52, 1.57], ["Al", 13.51, -4.52, 4.51], ["Al", 16.54, -10.52, -4.49], ["Al", 13.43, -1.47, -4.56], ["Al", 13.5, -1.48, -1.53], ["Al", 13.5, -1.48, 1.51], ["Al", 13.51, -1.48, 4.5], ["Al", 13.51, 1.49, 1.5], ["Al", 16.51, -4.51, -7.51], ["Al", 16.51, -13.51, -1.52], ["Al", 16.53, -10.52, -1.48], ["Al", 16.51, -10.5, 1.49], ["Al", 1.49, -13.51, 1.54], ["Al", 16.57, -7.48, -4.56], ["Al", 16.59, -7.5, -1.43], ["Al", 1.48, -10.54, -1.5], ["Al", 1.46, -10.53, 1.51], ["Al", 1.39, -10.54, 4.46], ["Al", 16.54, -4.48, -4.52], ["Al", 16.55, -4.51, -1.49], ["Al", 1.46, -7.49, -1.54], ["Al", 1.51, -7.6, 1.54], ["Al", 4.47, -13.52, -7.53], ["Al", 16.61, -1.49, -4.54], ["Al", 1.52, -4.47, -4.51], ["Al", 1.5, -4.48, -1.5], ["Al", 1.54, -4.39, 1.52], ["Al", 1.47, -1.5, -1.54], ["Al", 4.46, -7.51, -10.51], ["Ru", 18.01, -9.01, -5.98], ["Ru", 14.99, 2.98, 2.99], ["Ru", 2.97, -15.02, -6.04], ["Ru", 2.99, -15.03, -3.01], ["Ru", 3.0, -12.01, -6.02], ["Ru", 3.0, -12.01, -3.01], ["Ru", 2.97, -12.03, 0.02], ["Ru", 2.98, -12.01, 3.02], ["Ru", 2.99, -9.0, -9.04], ["Ru", 2.99, -8.99, -6.03], ["Ru", 2.98, -8.98, -2.98], ["Ru", 2.96, -8.96, -0.07], ["Ru", 2.99, -9.03, 3.07], ["Ru", 2.99, -6.01, -9.04], ["Ru", 3.0, -6.0, -6.01], ["Ru", 2.98, -6.0, -3.01], ["Ru", 2.96, -6.06, 0.01], ["Ru", 2.98, -6.01, 3.01], ["Ru", 2.99, -2.99, -6.01], ["Ru", 2.99, -3.0, -3.01], ["Ru", 2.98, -2.94, -0.01], ["Ru", 3.0, -0.08, 0.03], ["Ru", 5.99, -14.94, -6.0], ["Ru", 6.0, -14.97, -3.05], ["Ru", 5.99, -12.03, -6.09], ["Ru", 6.04, -12.03, -2.94], ["Ru", 5.96, -12.04, -0.07], ["Ru", 6.04, -12.06, 3.09], ["Ru", 6.02, -8.99, -9.01], ["Ru", 5.91, -9.01, -6.03], ["Ru", 6.01, -9.0, -3.03], ["Ru", 5.94, -9.02, 0.01], ["Ru", 6.04, -8.99, 3.01], ["Ru", 5.99, -9.03, 6.01], ["Ru", 5.97, -6.03, -9.02], ["Ru", 5.98, -6.02, -6.03], ["Ru", 5.99, -5.99, -3.0], ["Ru", 5.95, -5.99, -0.05], ["Ru", 6.06, -6.0, 3.03], ["Ru", 6.0, -3.02, -5.94], ["Ru", 5.95, -2.99, -3.02], ["Ru", 5.99, -3.01, -0.01], ["Ru", 5.99, -3.01, 3.03], ["Ru", 5.94, -0.02, -0.04], ["Ru", 8.93, -15.0, -2.98], ["Ru", 8.99, -12.01, -5.98], ["Ru", 9.04, -12.04, -3.02], ["Ru", 9.03, -11.97, 0.01], ["Ru", 9.01, -11.99, 3.01], ["Ru", 9.02, -9.02, -6.0], ["Ru", 9.0, -8.95, -2.99], ["Ru", 9.03, -8.98, -0.01], ["Ru", 8.98, -9.0, 3.0], ["Ru", 9.04, -9.01, 6.01], ["Ru", 9.02, -5.99, -9.05], ["Ru", 9.0, -6.03, -6.0], ["Ru", 9.0, -6.01, -2.98], ["Ru", 9.02, -6.02, -0.04], ["Ru", 9.03, -5.97, 3.02], ["Ru", 9.02, -3.02, -6.01], ["Ru", 9.08, -2.99, -2.98], ["Ru", 9.02, -2.99, -0.01], ["Ru", 9.08, -3.03, 3.0], ["Ru", 9.09, -0.02, -0.01], ["Ru", 12.1, -15.0, -3.0], ["Ru", 12.04, -12.02, -6.02], ["Ru", 12.04, -12.01, -2.94], ["Ru", 12.0, -12.0, -0.02], ["Ru", 12.02, -12.0, 2.99], ["Ru", 12.01, -8.99, -6.01], ["Ru", 12.03, -9.01, -3.0], ["Ru", 12.02, -9.0, 0.01], ["Ru", 12.08, -9.0, 2.98], ["Ru", 12.03, -9.01, 6.01], ["Ru", 12.02, -5.97, -9.03], ["Ru", 12.02, -6.09, -6.08], ["Ru", 12.0, -6.02, -3.0], ["Ru", 12.05, -6.02, -0.04], ["Ru", 12.0, -6.0, 3.01], ["Ru", 12.06, -6.01, 6.06], ["Ru", 12.01, -2.94, -6.05], ["Ru", 12.0, -2.98, -3.04], ["Ru", 12.05, -2.98, -0.02], ["Ru", 12.01, -3.01, 3.01], ["Ru", 12.03, 0.0, 0.01], ["Ru", 12.02, 0.01, 3.0], ["Ru", 15.02, -15.02, -3.0], ["Ru", 15.03, -12.0, -2.99], ["Ru", 15.03, -12.01, 0.01], ["Ru", 15.02, -11.94, 3.03], ["Ru", 15.09, -9.01, -5.98], ["Ru", 15.03, -9.08, -2.98], ["Ru", 15.02, -8.99, 0.0], ["Ru", 15.0, -9.02, 3.01], ["Ru", 14.99, -9.02, 6.0], ["Ru", 15.03, -5.98, -5.98], ["Ru", 15.0, -5.93, -3.0], ["Ru", 15.03, -6.06, -0.01], ["Ru", 15.01, -6.0, 3.01], ["Ru", 15.0, -6.01, 6.01], ["Ru", 15.05, -2.97, -6.02], ["Ru", 15.06, -3.03, -2.96], ["Ru", 15.03, -2.92, 0.0], ["Ru", 14.99, -2.99, 2.95], ["Ru", 15.01, 0.0, 0.0], ["Ru", 15.01, 0.01, 3.01]]}, "run_times": ["relaxations with the learned potential PET-MAD, and not DFT, 5 runs (55 to 237 atoms): 28 to 2,440 s each on 4 vCPUs (AMD EPYC).", "PBEsol relaxation, in VASP, 5 runs (212 to 237 atoms): 563 to 4,010 s each on 32 vCPUs (AMD EPYC).", "r²SCAN single point with optical matrix elements, in VASP, 6 runs (212 to 237 atoms): 1,793 to 3,991 s each on 32 vCPUs (AMD EPYC).", "PBEsol single point with optical matrix elements, in VASP, 6 runs (212 to 237 atoms): 965 to 2,791 s each on 32 vCPUs (AMD EPYC, Intel Xeon).", "LDA single point with optical matrix elements, in VASP, 6 runs (212 to 237 atoms): 1,395 to 1,999 s each on 32 vCPUs (AMD EPYC)."]}